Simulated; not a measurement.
{"formula": "ScPd6Ga2", "space_group": "C2/m", "property": "plasma frequency and Fermi velocity", "method": {"name": "r²SCAN", "program": "The DFT code and BoltzTraP2 26.3.1", "known_error": "In our tests on 28 metals, its plasma frequencies missed the measured ones by 13% in the median and were mostly too high, most of all in the magnets Fe and FeSn, at 1.7 and 2.6 times the measured."}, "notes": ["BoltzTraP2 interpolated the bands from 3117 irreducible k-points. The sums over the Fermi surface are at 300 K, without spin–orbit coupling. The plasma frequency is Drude's, unscreened. All electrons are taken to have one mean free path λ, which isn't calculated. Correlations that make electrons heavier are left out."], "values": {"plasma_frequency_eV": 4.82, "rms_fermi_velocity_1e5_m_per_s": 5.99, "resistivity_times_mean_free_path_1e-16_ohm_m2": 13.3, "lowest_plasma_frequency_eV": 4.15, "highest_plasma_frequency_eV": 5.23, "resistivity_times_mean_free_path_along_best_axis_1e-16_ohm_m2": 11.4, "resistivity_times_mean_free_path_along_worst_axis_1e-16_ohm_m2": 17.7}, "structure": {"cell": {"a": 9.144, "b": 4.546, "c": 7.92, "beta": 123.12}, "sites": [["Sc", "2a", 0, 0, 0], ["Pd", "4i", 0.0098, 0, 0.6789], ["Pd", "4i", 0.3257, 0, 0.3996], ["Pd", "4i", 0.3566, 0, 0.0618], ["Ga", "4i", 0.3129, 0, 0.7092]], "relaxed_in": "r²SCAN", "starting_structure": "a calculated one from the Alexandria database"}, "ground_state": {"method": "r²SCAN", "program": "dft", "energy_above_hull_meV_per_atom": 83, "magnetic_order": "none"}, "notes_on_the_results": {"notes": ["The plasma frequency is 5.23 eV along b, 5.00 at 9° from the normal to the bc plane and 4.15 at 9° from c, with a root mean square of 4.82. On their own k-mesh, these sums have 0.38 states per eV and atom at the Fermi level.", "The resistivity times λ is 11.4 × 10⁻¹⁶ Ω m² along b, 12.2 at 8° from the normal to the bc plane and 17.7 at 8° from c, with a harmonic mean of 13.3."]}, "run_times": {"this_property": ["r²SCAN single point with band energies, 9 runs (9 atoms, 324 k-points): from 10 s (bands at 320 k-points) to 42 s (bands at 1,062 k-points) on 16 vCPUs, summing to 3.5 min.", "BoltzTraP2, band interpolation and Boltzmann transport, 4 runs (9 atoms, 5 bands): from 4 s (143 irreducible k-points) to 49 s (3,117 irreducible k-points) on 4 vCPUs (Intel Xeon), summing to 65 s.", "Together these used 60 vCPU-minutes."]}}